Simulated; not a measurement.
{"formula": "Sc10RuZn3", "space_group": "P6_3/mmc", "property": "relaxed structure and formation energy", "method": {"name": "r²SCAN", "program": "dft", "known_error": "On alloys and other crystals with few anions or none in our tests, it missed measured formation enthalpies by 0.05 eV per atom and volumes by 1.5% on average. Its competing phases and elements may have used any of our builds. Put on one zero, their energies agreed within 0.13 meV per atom in nine of ten, but about one magnetic run in fifty ended in another state."}, "notes": ["A learned potential took the relaxation's first steps, and DFT finished it. No distortion of lower symmetry was looked for, except any that an order of spins or orbitals brings, so the crystal may be unstable against one.", "The hull is built from a list of measured and predicted phases of these elements, in the same method. Most of those were relaxed by a learned potential and then loosely by DFT, which in a few left the potential's cell as it was.", "In our tests the cohesive energies of 22 transition metals missed by 0.4 eV per atom on average, and a compound carries its elements' errors in proportion.", "The states at the Fermi level are averaged over about 0.1 eV.", "A label such as Sc1 counts that element's sites, in the structure's order.", "The formation energy is relative to hcp Sc (ferromagnetic in r²SCAN, unlike the real metal; the moments lower that metal by about 40 meV per Sc atom), hcp Ru and hcp Zn.", "Our list of phases has no other structure of this formula, so none was compared."], "caution": "Some of these results are doubtful; see the notes after them.", "structure": {"cell": {"a": 8.762, "c": 8.889}, "sites": [["Sc", "2a", 0, 0, 0], ["Sc", "6h", 0.5414, 0.0828, 0.25], ["Sc", "12k", 0.2072, 0.4144, 0.0579], ["Ru", "2c", "1/3", "2/3", 0.25], ["Zn", "6h", 0.8875, 0.775, 0.25]], "relaxed_in": "r²SCAN", "before_relaxation": {"source": "a guess, made by putting other elements into another crystal's structure, and relaxing or resizing it with learned potentials", "space_group": "P6_3/mmc", "cell": {"a": 8.767, "c": 8.964}, "sites": [["Sc", "2a", 0, 0, 0], ["Sc", "6h", 0.5427, 0.0854, 0.25], ["Sc", "12k", 0.208, 0.416, 0.0586], ["Ru", "2c", "1/3", "2/3", 0.25], ["Zn", "6h", 0.8893, 0.7786, 0.25]]}}, "values": {"formation_energy_eV_per_atom": -0.298, "energy_above_hull_meV_per_atom": 3, "cohesive_energy_eV_per_atom": 3.94, "band_gap_eV": 0.0, "states_at_fermi_level_per_eV_per_atom": 0.71, "unenhanced_sommerfeld_coefficient_mJ_per_K2_per_mol_of_atoms": 1.66, "density_g_per_cm3": 4.2, "volume_Å3_per_atom": 21.11, "magnetic_order": "ferromagnetic", "kind_of_order_is_decided_in_this_method": false, "net_moment_μB_per_formula_unit": 1.62, "dimensions_of_bonding": 3, "is_polar": false, "nearest_neighbours_Å": {"Sc–Ru": 2.56, "Sc–Zn": 2.8}, "neighbours": {"Sc1": "6 Zn at 2.80 Å and 6 Sc at 3.19 Å [icosahedron]", "Sc2": "2 Zn at 2.91 Å, 1 Ru at 3.16 Å and 10 Sc (4 at 3.24, 2 at 3.29 and 4 at 3.34 Å)", "Sc3": "1 Ru at 2.56 Å, 3 Zn (1 at 3.09 and 2 at 3.22 Å) and 10 Sc at 3.19 to 3.42 Å", "Ru": "9 Sc (6 at 2.56 and 3 at 3.16 Å)", "Zn": "10 Sc at 2.80 to 3.22 Å and 2 Zn at 2.96 Å [icosahedron]"}, "lowest_mixture_of_other_formulas": [{"formula": "Sc2Zn", "space_group": "Pnma", "share_of_atoms": 0.643, "formation_energy_eV_per_atom": -0.295, "structure_is_from": "OQMD"}, {"formula": "Sc11Ru4", "space_group": "Fm-3m", "share_of_atoms": 0.268, "formation_energy_eV_per_atom": -0.411, "structure_is_from": "the Materials Project"}, {"formula": "Sc", "share_of_atoms": 0.089}], "energy_above_that_mixture_meV_per_atom": 3}, "notes_on_the_results": {"notes": ["The relaxed crystal is itself among the listed phases, one built by analogy with a form of Y₁₀RuAl₃.", "The magnetic order is undecided, since the lowest states are too close to rank with confidence. DFT often gives a metal weak moments that the real one lacks, so this one's may not be real."]}, "run_times": {"relaxation_and_ground_state": ["The learned potential PET-MAD, first guess at the structure, which DFT may not use (28 atoms): 12 s on 4 vCPUs (Intel Xeon).", "r²SCAN single point (28 atoms, 3×3×3 k-mesh, spin-polarised): 1.7 min on 4 vCPUs (Intel Xeon).", "r²SCAN single point, 14 runs: from 9 s (28 atoms, 5×5×5 k-mesh, light settings) to 11 min (56 atoms, 90 k-points, spin-polarised, light settings) on 16 vCPUs, summing to 22 min.", "r²SCAN relaxation, 3 runs (28 atoms): from 19 s (5×5×5 k-mesh, 4 steps) to 56 s (5×5×5 k-mesh, spin-polarised, 5 steps) on 16 vCPUs (AMD EPYC), summing to 1.7 min.", "r²SCAN single point with band energies (28 atoms, 6×6×6 k-mesh, bands at 58 k-points, spin-polarised): 77 s on 16 vCPUs (AMD EPYC).", "Together these used 6.7 vCPU-hours."]}}